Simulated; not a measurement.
{"series": "dmpd* + O* → CH3C(CH)CHC(CH2)CH3* + OH* (dmpd is 2,4-dimethylpentadienyl, C7H11), on the clean faces of conductors", "what_changes": "the face", "about": "These values are gathered from the members' own records, and the series may have further members that aren't given here. A pair of members is compared in the methods that have both. The methods disagree on it if two put it in opposite orders, each by more than any stated margin, and it's otherwise too close to tell if one is within that margin. Signs are counted likewise. A percentage is null where the mean size is within the margin. Agreement between methods doesn't show that they're right.", "quantities": [{"quantity": "the reaction's energy, in eV", "methods_and_checks": ["Plane-wave PAW DFT. rev-vdW-DF2 made the structures and vibrations, from starts that learned potentials proposed, and r²SCAN+rVV10, optB88-vdW and RPBE are single points on those structures. optB88-vdW is close kin to rev-vdW-DF2, so their agreement shows little, and RPBE has no dispersion, so it binds large fragments too weakly. A star marks what is adsorbed. Each fragment is alone in its cell on a clean face, where a film that grows is crowded and rough. Energies are electronic, with no zero-point energy unless they say so. Against 9 binding energies of H, O and small molecules on Ru, Rh and Ir, derived from measurements, the mean absolute error was 0.33 eV (29% of the mean size) in rev-vdW-DF2, 0.49 (43%) in r²SCAN+rVV10, 0.33 (29%) in optB88-vdW and 0.29 (25%) in RPBE. In rev-vdW-DF2, all of them were too strong. RPBE's error is mostly that of NH₃ and two alkanes, which it binds too weakly or not at all. In rev-vdW-DF2, 7 differences between them of over 0.2 eV (0.61 on average) were 25% off, and 100% had the right sign. So rev-vdW-DF2 missed our pass mark (0.2 eV and 25%, with differences under 50% off and 85% right in sign). Trends between faces are barely tested. No measured case had a halogen, a precursor or a large ligand, or was on Mo or a compound."], "members": [{"member": "Ru(0001)", "rev-vdW-DF2": 0.29, "r²SCAN+rVV10": 0.35, "optB88-vdW": 0.29, "RPBE": 0.24}, {"member": "Ru(10-15)", "rev-vdW-DF2": 0.75, "r²SCAN+rVV10": 0.74, "optB88-vdW": 0.9, "RPBE": 0.96}], "agreement": {"margin": 0.05, "all methods but RPBE": {"on_each_member's_sign": {"agree": 2, "disagree": 0}, "on_each_pair's_order": {"agree": 1, "disagree": 0}}, "all methods": {"on_each_member's_sign": {"agree": 2, "disagree": 0}, "on_each_pair's_order": {"agree": 1, "disagree": 0}}, "r²SCAN+rVV10 against rev-vdW-DF2": {"on_each_member's_sign": {"agree": 2, "disagree": 0}, "on_each_pair's_order": {"agree": 1, "disagree": 0}, "mean_difference": 0.025, "mean_absolute_difference_as_percent_of_the_mean_size": 6.7, "mean_absolute_difference_in_changes_between_members_as_percent_of_their_mean_size": 15.2}, "optB88-vdW against rev-vdW-DF2": {"on_each_member's_sign": {"agree": 2, "disagree": 0}, "on_each_pair's_order": {"agree": 1, "disagree": 0}, "mean_difference": 0.075, "mean_absolute_difference_as_percent_of_the_mean_size": 14.4, "mean_absolute_difference_in_changes_between_members_as_percent_of_their_mean_size": 32.6}, "RPBE against rev-vdW-DF2": {"on_each_member's_sign": {"agree": 2, "disagree": 0}, "on_each_pair's_order": {"agree": 1, "disagree": 0}, "mean_difference": 0.08, "mean_absolute_difference_as_percent_of_the_mean_size": 25.0, "mean_absolute_difference_in_changes_between_members_as_percent_of_their_mean_size": 56.5}}}, {"quantity": "the barrier, as the rise from the reactants to the highest of them, the top and the products, in eV", "methods_and_checks": ["Plane-wave PAW DFT. rev-vdW-DF2 made the structures and vibrations, from starts that learned potentials proposed, and r²SCAN+rVV10, optB88-vdW and RPBE are single points on those structures. optB88-vdW is close kin to rev-vdW-DF2, so their agreement shows little, and RPBE has no dispersion, so it binds large fragments too weakly. A star marks what is adsorbed. Each fragment is alone in its cell on a clean face, where a film that grows is crowded and rough. Energies are electronic, with no zero-point energy unless they say so. Against 15 barriers of small molecules on Ru, Rh, Ir and NiAl, derived from measurements (three are those of functionals that match molecular beams, one of them RPBE), the mean absolute error was 0.41 eV (46% of the mean size) in rev-vdW-DF2, 0.50 (55%) in r²SCAN+rVV10, 0.35 (39%) in optB88-vdW and 0.16 (18%) in RPBE. On average rev-vdW-DF2 put the 7 from the gas 0.56 eV (77%) too low, the 5 splittings on the surface 0.29 eV (31%) too low and the 3 recombinations 0.28 eV (22%) too high. In rev-vdW-DF2, 29 differences between them of over 0.2 eV (0.87 on average) were 58% off, and 86% had the right sign. So rev-vdW-DF2 missed our pass mark (0.2 eV and 25%, with differences under 50% off and 85% right in sign). RPBE met it. Trends between faces are barely tested. No measured case had a halogen, a precursor or a large ligand, or was on Mo or a silicide."], "members": [{"member": "Ru(0001)", "rev-vdW-DF2": 1.46, "r²SCAN+rVV10": 1.54, "optB88-vdW": 1.51, "RPBE": 1.5}, {"member": "Ru(10-15)", "rev-vdW-DF2": 1.91, "r²SCAN+rVV10": 2.01, "optB88-vdW": 1.93, "RPBE": 1.86}], "agreement": {"margin": 0.05, "all methods but RPBE": {"on_each_member's_sign": {"agree": 2, "disagree": 0}, "on_each_pair's_order": {"agree": 1, "disagree": 0}}, "all methods": {"on_each_member's_sign": {"agree": 2, "disagree": 0}, "on_each_pair's_order": {"agree": 1, "disagree": 0}}, "r²SCAN+rVV10 against rev-vdW-DF2": {"on_each_member's_sign": {"agree": 2, "disagree": 0}, "on_each_pair's_order": {"agree": 1, "disagree": 0}, "mean_difference": 0.09, "mean_absolute_difference_as_percent_of_the_mean_size": 5.3, "mean_absolute_difference_in_changes_between_members_as_percent_of_their_mean_size": 4.4}, "optB88-vdW against rev-vdW-DF2": {"on_each_member's_sign": {"agree": 2, "disagree": 0}, "on_each_pair's_order": {"agree": 1, "disagree": 0}, "mean_difference": 0.035, "mean_absolute_difference_as_percent_of_the_mean_size": 2.1, "mean_absolute_difference_in_changes_between_members_as_percent_of_their_mean_size": 6.7}, "RPBE against rev-vdW-DF2": {"on_each_member's_sign": {"agree": 2, "disagree": 0}, "on_each_pair's_order": {"agree": 1, "disagree": 0}, "mean_difference": -0.005, "mean_absolute_difference_as_percent_of_the_mean_size": 2.7, "mean_absolute_difference_in_changes_between_members_as_percent_of_their_mean_size": 20.0}}}]}